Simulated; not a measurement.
{"title": "The residual resistivity of Ru (hcp) with Ti on sites of Ru, 6.2 for each 100 of all its sites", "composition, at.%": {"Ru": 93.8, "Ti": 6.2}, "the perfect crystal": "Ru (hcp), P6_3/mmc (194)", "series": ["The residual resistivity of Ru (hcp) with Ti on sites of Ru", "The residual resistivity of Ru (hcp) with defects, about 6 for each 100 of all the crystal's sites", "The residual resistivity of metals with Ti on sites of the host, about 6 for each 100 of all the crystal's sites"], "method": "The Kubo–Greenwood formula, summed by our own script on the levels and velocities of plane-wave PAW DFT in VASP 6.6.1, in r²SCAN, PBEsol and LDA, all on structures that PBEsol relaxed at 400 eV on 2×2×2 k-points. Each method has one self-consistent run on each cell, on 8 other inequivalent k-points, at 400 eV, with a Gaussian smearing of 0.1 eV and the PBE PAW datasets Ti_pv and Ru. The runs have no spin, and no moments were tried. A periodic cell conducts perfectly by itself, so each one's conductivity, as a mean over directions, was summed with an added scattering rate η of 0.1 to 0.5 eV (a Lorentzian's half width), and fitted to 1/(ρ + aη) + cη. The result is the cells' mean ρ, and the extrapolation is our own. The atoms are at rest, so it leaves out phonons, as well as grain boundaries, surfaces, spin–orbit coupling and localisation beyond the cell.", "structures found by": "Three supercells of different shapes each had 192 Ru sites. In each, 12 random Ru atoms were replaced by Ti. Each cell was shaken and relaxed on the learned potential PET-MAD, and PBEsol then relaxed its atoms and its cell. The disorder is frozen in, and wasn't annealed. We didn't calculate whether the crystal would hold so much, or would hold it in this form, so a real film may instead have other defects, clusters or a second phase.", "our tests": "We compared about 680 of our results with about 3 defects for each 100 sites, in PBEsol, with the dilute limit by another method and program, which they needn't match exactly. In hosts with ample carriers, about 530 defects with no spin gave a median of 0.99 times that limit, with four fifths between 0.78 and 1.22 times, and all between 0.3 and 2.5. Another 70 weak scatterers, whose limit is under 5 µΩ·cm, gave 0.8 to 2.3 times, and 34 that were run with spin 0.2 to 1.9. In semimetals and other hosts with few carriers, 46 gave 0.1 to 3.3 times. That leaves out the cases that we call unresolved and ten whose guests lay in another place, and no larger amount was compared. The functionals share these errors, so their spread is no bound on them.", "lab check": "This method narrowly passed its lab check on crystals. r²SCAN (or PBEsol, for three with moments) was off by a factor of 1.32 on average, where our limit for passing is 1.35, against the measured residual resistivities of 21 crystals with 2 to 26% of vacancies or solutes. It gave 0.6 to 1.3 times the measured value, but 3.5 times for one nitride whose perfect crystal is unstable. It put in the right order all ten pairs that differ only in amount, and whose measured values differ by over 20%. None had interstitials or exchanged atoms, and none was of NiAl, TiN, Ru, Mo, Rh or Ir.", "results": {"r²SCAN": {"the residual resistivity, in µΩ·cm": 24.3, "the same from each cell alone, µΩ·cm": [26.9, 23.3, 22.8], "the same from η of 0.2 to 0.6 eV, µΩ·cm": 25.6, "the same for the perfect crystal, which should give zero, µΩ·cm": 0.3, "states at the Fermi level, per eV and atom": 0.79, "the perfect crystal's states there": 0.83}, "PBEsol": {"the residual resistivity, in µΩ·cm": 24.0, "the same from each cell alone, µΩ·cm": [26.3, 23.2, 22.4], "the same from η of 0.2 to 0.6 eV, µΩ·cm": 25.3, "the same for the perfect crystal, which should give zero, µΩ·cm": 0.3, "states at the Fermi level, per eV and atom": 0.83, "the perfect crystal's states there": 0.85}, "LDA": {"the residual resistivity, in µΩ·cm": 23.6, "the same from each cell alone, µΩ·cm": [25.7, 22.7, 22.3], "the same from η of 0.2 to 0.6 eV, µΩ·cm": 24.9, "the same for the perfect crystal, which should give zero, µΩ·cm": 0.3, "states at the Fermi level, per eV and atom": 0.83, "the perfect crystal's states there": 0.86}}, "the methods' range, as % of their mean": 3, "the resistivity over the number of defects for each 100 of all the sites, µΩ·cm": {"r²SCAN": 3.9, "PBEsol": 3.8, "LDA": 3.8}, "each element's rough share of the states at the Fermi level within the atoms' spheres, in r²SCAN, %": {"Ru": 95, "Ti": 5}, "the relaxed cells, in PBEsol": {"density, g/cm³": 12.2, "the perfect crystal's density, g/cm³": 12.7, "swelling over the perfect crystal with as many sites, % by volume (unsure by 0.5 points or more)": 0.8, "the largest principal strain of any cell against the perfect crystal, at equal volumes, % (unsure by up to 2 points)": 0.2, "rms move of the atoms from their sites, Å": 0.03, "shortest and typical distance from an atom of the first element to the nearest of the second, Å": {"Ti–Ti": [2.77, 3.55], "Ti–Ru": [2.55, 2.63], "Ru–Ru": [2.56, 2.61]}}, "the first cell": {"vectors, Å": [[5.383, -9.32, -8.516], [10.762, -0.006, 8.52], [-5.377, -9.322, 8.521]], "atoms, Å": [["Ti", 0.0, -12.44, 5.34], ["Ti", 5.39, -12.46, 1.15], ["Ti", 5.39, -10.87, -1.14], ["Ti", 4.05, -10.1, 9.59], ["Ti", 5.36, -6.18, -1.07], ["Ti", 9.42, -10.13, 1.15], ["Ti", 9.43, -8.51, -1.13], ["Ti", 2.7, -15.53, -1.07], ["Ti", 6.74, -3.89, 3.2], ["Ti", 1.36, -8.6, -1.07], ["Ti", 10.73, -6.17, 7.45], ["Ti", -1.35, -3.89, 3.19], ["Ru", 1.35, -14.76, 1.08], ["Ru", 2.7, -15.54, 3.16], ["Ru", 0.0, -12.44, 1.1], ["Ru", 1.35, -13.2, 3.19], ["Ru", 1.36, -13.19, 7.5], ["Ru", -1.35, -10.09, 5.32], ["Ru", 0.01, -10.87, 7.46], ["Ru", -2.69, -7.79, 5.3], ["Ru", -1.33, -8.55, 7.47], ["Ru", 2.69, -17.1, 1.08], ["Ru", 4.05, -17.86, 3.22], ["Ru", 4.05, -14.77, 5.35], ["Ru", 5.39, -15.51, 7.47], ["Ru", 2.68, -12.43, 1.05], ["Ru", 4.03, -13.21, 3.24], ["Ru", 2.71, -12.42, 5.33], ["Ru", 4.05, -13.21, 7.46], ["Ru", 1.35, -10.11, 1.09], ["Ru", 2.7, -10.88, 3.22], ["Ru", 1.36, -10.09, 5.32], ["Ru", 2.68, -10.88, 7.42], ["Ru", 1.34, -10.11, 9.6], ["Ru", 2.69, -10.86, 11.74], ["Ru", 0.0, -7.77, 1.12], ["Ru", 1.35, -8.55, 3.19], ["Ru", 0.0, -7.77, 5.34], ["Ru", 1.36, -8.55, 7.45], ["Ru", 0.0, -7.77, 9.58], ["Ru", 1.36, -8.56, 11.7], ["Ru", -1.35, -5.44, 5.31], ["Ru", 0.03, -6.21, 7.46], ["Ru", 4.05, -14.79, 1.1], ["Ru", 5.38, -15.53, 3.2], ["Ru", 2.69, -12.43, -3.17], ["Ru", 4.02, -13.19, -1.09], ["Ru", 6.73, -14.77, 5.34], ["Ru", 8.08, -15.54, 7.45], ["Ru", 6.75, -13.22, 3.23], ["Ru", 5.39, -12.44, 5.31], ["Ru", 6.73, -13.21, 7.46], ["Ru", 5.39, -12.45, 9.58], ["Ru", 6.73, -13.2, 11.71], ["Ru", 4.02, -10.1, -3.23], ["Ru", 4.02, -10.1, 1.1], ["Ru", 5.38, -10.87, 3.22], ["Ru", 4.03, -10.1, 5.36], ["Ru", 5.38, -10.88, 7.44], ["Ru", 5.39, -10.88, 11.74], ["Ru", 2.69, -7.75, -3.21], ["Ru", 4.05, -8.54, -1.07], ["Ru", 2.69, -7.77, 1.08], ["Ru", 4.04, -8.55, 3.23], ["Ru", 2.68, -7.77, 5.31], ["Ru", 4.04, -8.54, 7.45], ["Ru", 2.69, -7.76, 9.58], ["Ru", 4.05, -8.55, 11.74], ["Ru", 8.07, -17.1, 5.33], ["Ru", 9.42, -17.86, 7.45], ["Ru", 1.35, -5.44, 1.09], ["Ru", 2.69, -6.22, 3.23], ["Ru", 1.34, -5.44, 5.31], ["Ru", 2.7, -6.22, 7.45], ["Ru", 6.74, -14.78, 1.06], ["Ru", 8.08, -15.54, 3.21], ["Ru", 0.01, -3.11, 1.05], ["Ru", 1.36, -3.89, 3.19], ["Ru", 5.38, -12.42, -3.2], ["Ru", 6.74, -13.21, -1.07], ["Ru", 9.42, -14.77, 9.58], ["Ru", 0.0, -15.53, 3.23], ["Ru", 8.08, -12.43, 5.35], ["Ru", 9.42, -13.22, 7.46], ["Ru", 8.08, -12.43, 9.58], ["Ru", -1.36, -13.21, 3.17], ["Ru", 6.71, -10.08, 1.09], ["Ru", 8.05, -10.9, 3.23], ["Ru", 6.74, -10.09, 5.35], ["Ru", 8.08, -10.88, 7.46], ["Ru", 6.75, -10.1, 9.59], ["Ru", 8.08, -10.89, 11.72], ["Ru", 6.73, -10.1, 13.85], ["Ru", -2.68, -10.87, 7.44], ["Ru", 5.38, -7.78, -3.22], ["Ru", 6.72, -8.53, -1.06], ["Ru", 5.38, -7.78, 1.09], ["Ru", 6.74, -8.55, 3.22], ["Ru", 5.39, -7.77, 5.32], ["Ru", 6.72, -8.55, 7.47], ["Ru", 5.4, -7.77, 9.6], ["Ru", 6.72, -8.56, 11.7], ["Ru", 5.4, -7.77, 13.86], ["Ru", -4.05, -8.55, 7.44], ["Ru", 4.01, -5.46, -3.23], ["Ru", 4.03, -5.43, 1.11], ["Ru", 5.37, -6.23, 3.18], ["Ru", 4.04, -5.43, 5.33], ["Ru", 5.38, -6.22, 7.46], ["Ru", 4.04, -5.44, 9.58], ["Ru", 5.38, -6.23, 11.71], ["Ru", 9.42, -14.77, 5.33], ["Ru", 10.75, -15.55, 7.47], ["Ru", -2.71, -12.42, 5.32], ["Ru", 4.01, -3.88, -1.04], ["Ru", 2.68, -3.11, 1.08], ["Ru", 4.02, -3.89, 3.21], ["Ru", 2.69, -3.1, 5.33], ["Ru", 4.03, -3.89, 7.47], ["Ru", 8.09, -12.45, 1.07], ["Ru", 9.42, -13.21, 3.2], ["Ru", 1.35, -0.77, 1.06], ["Ru", 2.69, -1.56, 3.16], ["Ru", 6.75, -10.08, -3.22], ["Ru", 8.08, -10.89, -1.07], ["Ru", 0.01, -17.09, 1.06], ["Ru", 6.72, -8.54, -5.35], ["Ru", 10.76, -12.44, 5.35], ["Ru", 1.34, -13.2, -1.06], ["Ru", 10.77, -10.89, 3.22], ["Ru", 9.42, -10.1, 5.31], ["Ru", 10.75, -10.9, 7.46], ["Ru", 9.42, -10.1, 9.57], ["Ru", 0.0, -10.88, 3.2], ["Ru", 8.06, -7.75, -3.22], ["Ru", 8.06, -7.77, 1.08], ["Ru", 9.4, -8.54, 3.2], ["Ru", 8.07, -7.77, 5.35], ["Ru", 9.4, -8.56, 7.45], ["Ru", 8.08, -7.77, 9.58], ["Ru", -1.34, -8.55, 3.21], ["Ru", 1.37, -14.78, 5.29], ["Ru", 8.09, -6.2, -1.08], ["Ru", 6.72, -5.43, 1.08], ["Ru", 8.08, -6.23, 3.21], ["Ru", 6.72, -5.44, 5.35], ["Ru", 8.05, -6.22, 7.47], ["Ru", 6.74, -5.44, 9.6], ["Ru", 8.06, -6.24, 11.74], ["Ru", 12.11, -14.76, 5.3], ["Ru", 5.38, -3.11, 1.02], ["Ru", 5.38, -3.11, 5.32], ["Ru", 6.73, -3.89, 7.43], ["Ru", 10.76, -12.45, 1.07], ["Ru", 12.1, -13.22, 3.18], ["Ru", -1.34, -10.1, 9.6], ["Ru", 5.39, -1.54, 3.18], ["Ru", 9.42, -10.1, -3.21], ["Ru", 10.77, -10.87, -1.07], ["Ru", 12.12, -10.11, 5.31], ["Ru", 2.69, -10.9, -1.04], ["Ru", 10.78, -7.76, 1.09], ["Ru", 12.11, -8.56, 3.21], ["Ru", 10.76, -7.77, 5.3], ["Ru", 9.41, -5.45, 1.07], ["Ru", 10.76, -6.21, 3.22], ["Ru", 9.4, -5.43, 5.29], ["Ru", 9.43, -5.43, 9.58], ["Ru", 0.02, -6.23, 3.2], ["Ru", 2.71, -12.43, 9.57], ["Ru", 9.43, -3.88, 3.19], ["Ru", 8.08, -3.11, 5.35], ["Ru", 9.41, -3.86, 7.47], ["Ru", 8.05, -3.1, 9.57], ["Ru", 6.72, -0.77, 5.32], ["Ru", 8.06, -1.54, 7.45], ["Ru", 12.12, -10.09, 1.05], ["Ru", 13.45, -10.87, 3.18], ["Ru", 5.4, -17.08, 5.29], ["Ru", 12.12, -8.56, -1.06], ["Ru", 13.45, -7.77, 1.07], ["Ru", 4.04, -8.54, -5.36], ["Ru", 6.73, -14.76, 9.59], ["Ru", 13.45, -6.22, 3.16], ["Ru", 12.11, -5.44, 5.3], ["Ru", 2.69, -6.22, -1.06], ["Ru", 10.76, -3.13, 5.33], ["Ru", 1.34, -3.87, -1.07], ["Ru", 4.04, -10.1, 13.83], ["Ru", 10.77, -1.55, 7.45], ["Ru", 14.79, -10.11, 1.06], ["Ru", 5.38, -10.85, -5.31]]}, "run_times": ["relaxations with the learned potential PET-MAD, and not DFT, 4 runs (192 atoms): 22 to 36 s each on 4 vCPUs (AMD EPYC, Intel Xeon).", "PBEsol relaxation, in VASP, 4 runs (192 atoms): 1,174 to 2,498 s each on 32 vCPUs (AMD EPYC, Intel Xeon).", "r²SCAN single point with optical matrix elements, in VASP, 6 runs (192 atoms): 1,785 to 6,491 s each on 32 vCPUs (AMD EPYC, Intel Xeon).", "PBEsol single point with optical matrix elements, in VASP, 6 runs (192 atoms): 1,512 to 3,648 s each on 32 vCPUs (AMD EPYC).", "LDA single point with optical matrix elements, in VASP, 6 runs (192 atoms): 1,938 to 3,847 s each on 32 vCPUs (AMD EPYC)."]}